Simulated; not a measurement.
{"formula": "Y2Pd5Ag", "space_group": "I4/mmm", "property": "plasma frequency and Fermi velocity", "method": {"name": "r²SCAN", "program": "The DFT code and BoltzTraP2 26.3.1", "known_error": "In our tests on 28 metals, its plasma frequencies missed the measured ones by 13% in the median and were mostly too high, most of all in the magnets Fe and FeSn, at 1.7 and 2.6 times the measured."}, "notes": ["BoltzTraP2 interpolated the bands from 150 irreducible k-points. The sums over the Fermi surface are at 300 K, without spin–orbit coupling. The plasma frequency is Drude's, unscreened. All electrons are taken to have one mean free path λ, which isn't calculated. Correlations that make electrons heavier are left out."], "values": {"plasma_frequency_eV": 4.24, "rms_fermi_velocity_1e5_m_per_s": 8.15, "resistivity_times_mean_free_path_1e-16_ohm_m2": 23.1, "lowest_plasma_frequency_eV": 4.16, "highest_plasma_frequency_eV": 4.29, "resistivity_times_mean_free_path_along_best_axis_1e-16_ohm_m2": 22.6, "resistivity_times_mean_free_path_along_worst_axis_1e-16_ohm_m2": 24.3}, "structure": {"cell": {"a": 5.912, "c": 7.987}, "sites": [["Y", "4c", 0, 0.5, 0], ["Pd", "2a", 0, 0, 0], ["Pd", "8f", 0.25, 0.25, 0.25], ["Ag", "2b", 0, 0, 0.5]], "relaxed_in": "r²SCAN", "starting_structure": "a calculated one from the Alexandria database"}, "ground_state": {"method": "r²SCAN", "program": "dft", "energy_above_hull_meV_per_atom": 11, "magnetic_order": "none"}, "notes_on_the_results": {"notes": ["The plasma frequency is 4.29 eV in the ab plane and 4.16 along c, with a root mean square of 4.24. On their own k-mesh, these sums have 0.18 states per eV and atom at the Fermi level.", "The resistivity times λ is 22.6 × 10⁻¹⁶ Ω m² in the ab plane and 24.3 along c, with a harmonic mean of 23.1.", "The remaining notes are on the crystal's structure and ground state.", "The crystal lies 11 meV per atom above another structure of this formula, one built by analogy with a form of Y₂Pd₅Au, in space group Pbam."]}, "run_times": {"this_property": ["r²SCAN single point with band energies, 2 runs (8 atoms, 7×7×7 k-mesh): 16 s (bands at 59 k-points) and 21 s (bands at 150 k-points) on 4 vCPUs (AMD EPYC).", "r²SCAN single point with band energies (8 atoms, 7×7×7 k-mesh, bands at 320 k-points): 11 s on 16 vCPUs (AMD EPYC).", "BoltzTraP2, band interpolation and Boltzmann transport, 2 runs (8 atoms, 3 bands): 9 s (59 irreducible k-points) and 9 s (150 irreducible k-points) on 4 vCPUs (AMD EPYC).", "Together these used 6.6 vCPU-minutes."]}}